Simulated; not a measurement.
{"formula": "Sc2Ti2SbAs", "space_group": "I4mm", "property": "electric field gradients and quadrupole couplings", "method": {"name": "r²SCAN", "program": "dft", "known_error": "In our tests on 74 crystals, none a known magnet or with a U, 83 quadrupole couplings lay typically 10% from the measured ones, but small ones can be far off, and in four salts with nearly degenerate d orbitals Fe's Mössbauer splittings were mostly 1.6 to 3 times too large."}, "notes": ["The gradients are for atoms at rest. Vzz is the tensor's principal value of largest size. A coupling is the size of eQVzz/h, for the isotope's tabulated quadrupole moment Q (Stone, IAEA, INDC(NDS)-0833, 2021). A site's number counts its element's sites in the structure's order.", "Spin–orbit coupling is left out, which can move the gradients at and beside Sb. In our tests it moved some heavy elements' by next to nothing, and Bi's in Bi₂Se₃ by over half.", "The remaining notes are on the crystal's structure and ground state.", "r²SCAN can give a metal moments that are too large, or that the real one lacks, and can choose the wrong order."], "caution": "Some of these results are doubtful; see the notes after them.", "values": {"sites": {"Sc1": {"Vzz_1e21_V_per_m2": -3.2, "asymmetry": 0.01, "isotope": "45Sc", "quadrupole_coupling_size_MHz": 17.0, "highest_NQR_line_MHz": 3.65}, "Sc2": {"Vzz_1e21_V_per_m2": -1.72, "asymmetry": 0.06, "isotope": "45Sc", "quadrupole_coupling_size_MHz": 9.13, "highest_NQR_line_MHz": 1.96}, "Ti": {"Vzz_1e21_V_per_m2": -2.53, "asymmetry": 0.14, "isotope": "49Ti", "quadrupole_coupling_size_MHz": 15.1, "highest_NQR_line_MHz": 3.23}, "Sb": {"Vzz_1e21_V_per_m2": 4.6, "asymmetry": 0.11, "isotope": "121Sb", "quadrupole_coupling_size_MHz": 60.4, "highest_NQR_line_MHz": 18.1}, "As": {"Vzz_1e21_V_per_m2": 0.41, "asymmetry": 0.68, "Vzz_axis": "towards a neighbouring Sc", "isotope": "75As", "quadrupole_coupling_size_MHz": 3.07, "highest_NQR_line_MHz": 1.65}}}, "structure": {"cell": {"a": 3.936, "c": 15.083}, "sites": [["Sc", "2a", 0, 0, 0], ["Sc", "2a", 0, 0, 0.3526], ["Ti", "4b", 0, 0.5, 0.1659], ["Sb", "2a", 0, 0, 0.8053], ["As", "2a", 0, 0, 0.5385]], "relaxed_in": "r²SCAN", "starting_structure": "a calculated one from the Open Quantum Materials Database"}, "ground_state": {"method": "r²SCAN", "program": "dft", "energy_above_hull_meV_per_atom": 33, "magnetic_order": "antiferromagnetic"}, "notes_on_the_results": {"notes": ["By Löwdin's projections, As's p orbital along the axis of Vzz holds 1.37 electrons, and the two across it 1.37 each on average. These counts move charge from anions to cations, so they compare only between sites with like neighbours, and to about 0.03 electron. In our tests an imbalance of under 0.2 electron followed the gradient poorly.", "At Sc1, Sc2, Ti and Sb, a coarser mesh of k-points may change the gradient by up to a quarter, or by 0.04 × 10²¹ V/m² where it is small.", "The gradients are those of the magnetic state, whose order, uneven filling of the orbitals or slight distortion can give a site a gradient or an asymmetry that the structure's symmetry forbids. Where it makes a site's atoms differ, the largest is given. Vzz runs from +0.37 to +0.41 at As, from −3.20 to −2.90 at Sc1 and from −1.72 to −1.39 at Sc2. An NQR line leaves out the hyperfine field of that order, which would split it.", "The remaining notes are on the crystal's structure and ground state.", "In its magnetic order, a distortion shifts atoms by up to 0.03 Å, which is averaged out in the structure that is given."]}, "run_times": {"this_property": ["r²SCAN single point with electric field gradients, 2 runs (24 atoms, spin-polarised): 3.4 min (245 k-points) and 5.8 min (420 k-points) on 16 vCPUs (AMD EPYC).", "r²SCAN single point (24 atoms, 200 k-points, spin-polarised): 3.5 min on 16 vCPUs (AMD EPYC).", "Together these used 3.4 vCPU-hours."]}}